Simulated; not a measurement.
{"formula": "CaLa2SnO6", "space_group": "R-3", "property": "band gap", "method": {"name": "HSE06, without phonons or spin–orbit coupling, but for the values that name the coupling", "program": "our DFT code"}, "notes": ["The change that spin–orbit coupling makes to the gap is from HSE06 made self-consistent with it.", "Coordinates of k are in the reciprocal axes of the conventional cell."], "structure": {"cell": {"a": 5.954, "c": 14.149}, "sites": [["Ca", "3a", 0, 0, 0], ["La", "6c", 0, 0, 0.2634], ["Sn", "3b", 0, 0, 0.5], ["O", "18f", 0.0324, 0.4108, 0.2522]], "relaxed_in": "r²SCAN", "starting_structure": "a calculated one from the Materials Project"}, "values": {"band_gap_eV": 5.79, "gap_type": "indirect", "valence_top_at": "zone-boundary point k = (0.5, 0, 0.5)", "conduction_bottom_at": "Γ", "least_direct_gap_eV": 6.11, "least_direct_gap_at": "Γ", "band_gap_with_spin_orbit_eV": 5.79, "least_direct_gap_with_spin_orbit_eV": 6.11}, "ground_state": {"method": "r²SCAN", "program": "our DFT code", "energy_above_hull_meV_per_atom": 32, "band_gap_eV": 4.81, "band_gap_with_spin_orbit_eV": 4.81, "magnetic_order": "none"}, "repeats": [{"of": "relaxation and ground state", "report": ["VASP relaxed CaLa₂SnO₆ again in r²SCAN, from our DFT code's structure but with its own starting spins, with VASP's own PAW files and energies of the elements. Our DFT code's values are in brackets.", "It has space group R-3, with a = 5.952 Å (5.954 Å), c = 14.149 Å (14.149 Å), and no atom shifted by more than 0.002 Å within the cell.", "Formation energy: −3.098 eV per atom (−3.089).", "Volume: 14.47 Å³ per atom (14.48).", "Gap in HSE06: 5.78 eV (5.79).", "Gap in r²SCAN: 4.80 eV (4.81).", "For the gap, VASP ran HSE06 on a coarse k-mesh. Its gap is corrected by the change in our DFT code's from that mesh to the ground state's, which is under 0.01 eV."], "run_times": {"this_calculation": ["The learned potential PET-OMat, finite-difference Hessian to precondition DFT's relaxation (10 atoms): 10 s on 4 vCPUs (AMD EPYC).", "Our DFT code, HSE06 single point with band energies (10 atoms, 16 k-points, bands at 2 k-points): 7 s on 16 vCPUs (AMD EPYC)."]}}], "notes_on_the_results": {"notes": ["The remaining notes are on the crystal's structure and ground state.", "The crystal lies 32 meV per atom above another structure of this formula, one from our own calculations in space group P2_1/c."], "on_the_method": {"known_error": "In our tests on crystals other than halides to which it gave 4 to 6 eV, HSE06 missed 14 measured band gaps by 0.4 eV on average, nearly always too narrow, and 28 edges of absorption by as much, either way."}}, "run_times": {"this_property": ["Our DFT code, HSE06 single point with band energies, 2 runs (10 atoms): 8 s (50 k-points, bands at 2 k-points) and 9 s (3×3×3 k-mesh, bands at 1 k-point) on 16 vCPUs (AMD EPYC).", "Our DFT code, HSE06+SOC single point with band energies (10 atoms, 3×3×3 k-mesh, bands at 1 k-point): 36 s on 16 vCPUs (AMD EPYC).", "Together these used 14 vCPU-minutes."]}}